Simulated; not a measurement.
{"formula": "SrBi2Ta2O9", "space_group": "Cmc2_1", "property": "a dopant's or impurity's charge states, levels and formation energy", "of": {"defect": "Cr on Bi's site"}, "series": ["Guests on Bi's site in SrBi2Ta2O9 (Cmc2_1)", "Cr on Bi's site in different crystals"], "results": {"r²SCAN": {"method": {"name": "r²SCAN supercell at one k-point, searched from several starting structures in PBEsol, corrected for its size, and set against HSE06's band edges, with the energies of the states that are stable or nearly so from a larger supercell of 252 atoms", "program": "VASP 6.6.1 for the supercells and the alignment of the band edges, and our DFT code for the host's permittivities, gap in HSE06 and competing phases, with our own scripts for the search, the relaxations and the size correction", "known_error": "As it's run here, against 45 measured levels of 3d metals on a site (19 in Si or Ge), this method was 0.21 eV off on average, or 17% of the gap (101% at worst), and mostly too high, where guessing mid-gap is 24% off. Any that it didn't find in the gap (8) count as at its edge. That missed our pass mark, since it often mistook the change from one guest to another. As it's run here, 30 levels of 3d metals were 0.19 eV from measured ones on average, or 22% of their mean depth, and mostly too high. Any that it didn't find in the gap (1) count as at its edge. The tests of the method as it's run here weren't blind: the calculation, and our rules for which values count, were refined after results on those cases had been seen, though nothing was fitted to them. With earlier builds and no larger supercell, a blind test passed our mark on 28 levels of Ti to Cu, nearly all in tetrahedral semiconductors, whose depths were 0.18 eV from measured ones on average (21% of the mean depth), though both in gaps of over 3.5 eV were 0.8 eV too high. Formation energies were checked only for 8 interstitial 3d metals in Si, and were 0.43 eV (16%) from measured ones on average, and mostly too low.", "formation_energies": "They are VASP's, all lowered by 0.12 eV, which is our DFT code's difference from it on single points at a charge of 0, each with its own elements. That is because VASP's PAW files here are lighter."}, "values": {"host_band_gap_in_HSE06_eV": 3.77, "stable_charges": [3, 0, -1], "further_charges_may_be_stable": true, "transition_levels": [{"charges": "+3/0", "above_valence_band_eV": 1.88, "below_conduction_band_eV": 1.89}, {"charges": "0/-1", "above_valence_band_eV": 3.13, "below_conduction_band_eV": 0.64}], "formation_energy_with_fermi_level_at_valence_band_top_eV": {"+3": -3.96, "+2": -1.95, "+1": -0.19, "0": 1.69, "-1": 4.82}, "formation_energy_with_fermi_level_in_mid_gap_eV": 1.69, "growth_for_these_energies": {"favours_the_defect": "most", "chemical_potentials_from_elements_at_0_K_eV": {"Cr": -4.26, "Bi": -1.5}, "in_equilibrium_with": ["solid Cr₂O₃ from the Materials Project", "solid SrTa₂O₆ from the Materials Project"]}, "unpaired_electrons": {"+3": 0, "0": 3, "-1": 4}, "capture_of_a_carrier": {"charge_before": 1, "captures": "electron", "zero_phonon_line_eV": 1.89, "relaxation_energy_eV": 1.26, "mean_phonon_energy_meV": null, "huang_rhys_factor": null, "classical_barrier_to_nonradiative_capture_eV": null, "emission_peak_if_radiative_eV": null, "emission_width_at_300_K_eV": null}}, "bader_charges": {"method": "Bader's partition of r²SCAN's density in our DFT code, on VASP's structures and spins, in units of e. They are usually much smaller than formal charges.", "by_the_cell's_charge": {"+3": {"guest": 2.18, "atom_that_it_replaces": 1.98, "nearest_neighbours": [{"element": "O", "count": 4, "mean_charge": -0.93, "in_the_perfect_crystal": -1.23}]}, "0": {"guest": 1.86, "atom_that_it_replaces": 1.98, "nearest_neighbours": [{"element": "O", "count": 5, "mean_charge": -1.22, "in_the_perfect_crystal": -1.24}]}, "−1": {"guest": 1.44, "atom_that_it_replaces": 1.98, "nearest_neighbours": [{"element": "O", "count": 4, "mean_charge": -1.25, "in_the_perfect_crystal": -1.23}]}}}, "second_code": {"method": "Our DFT code repeated the stable states in r²SCAN as single points on VASP's structures and spins, with its own PAW files and its own energies of the elements. It then searched each for a lower electronic state, with the spin free and the atoms held. The structures, the band edges, any change in a larger supercell and any hydrogen-like estimate are taken from the first calculation, so those aren't checked.", "levels_above_valence_band": {"(+3/0)": {"VASP_eV": 1.88, "dft_eV": 1.92, "difference_as_percent_of_the_gap": 0.9}, "(0/−1)": {"VASP_eV": 3.13, "dft_eV": 3.19, "difference_as_percent_of_the_gap": 1.7}}, "formation_energy_from_the_elements_in_mid_gap": {"VASP_eV": -0.95, "dft_eV": -1.07, "difference_as_percent": -12.9}, "search_by_charge": {"+3": "It found no state more than 0.05 eV lower.", "0": "It found no state more than 0.05 eV lower.", "−1": "It found no state more than 0.05 eV lower."}}}, "HSE06": {"method": {"name": "HSE06 supercell at one k-point, with the atoms relaxed from where r²SCAN left them after a search in PBEsol, and corrected for its size, with r²SCAN's changes of energy in a larger supercell of 252 atoms", "program": "Our DFT code, after the semilocal runs in VASP 6.6.1, with our own scripts for the search, the relaxations and the size correction", "known_error": "As it's run here, against 45 measured levels of 3d metals on a site (19 in Si or Ge), this method was 0.18 eV off on average, or 16% of the gap (101% at worst), where guessing mid-gap is 24% off. Any that it didn't find in the gap (7) count as at its edge. That missed our pass mark, since it often mistook the change from one guest to another. As it's run here, 30 levels of 3d metals were 0.18 eV from measured ones on average, or 21% of their mean depth. Any that it didn't find in the gap (5) count as at its edge. The tests of the method as it's run here weren't blind: the calculation, and our rules for which values count, were refined after results on those cases had been seen, though nothing was fitted to them."}, "values": {"host_band_gap_eV": 3.76, "stable_charges": [3, 0, -1], "further_charges_may_be_stable": true, "transition_levels": [{"charges": "+3/0", "above_valence_band_eV": 1.52, "below_conduction_band_eV": 2.23}, {"charges": "0/-1", "above_valence_band_eV": 2.93, "below_conduction_band_eV": 0.83}]}, "second_code": {"method": "For a random sample, VASP repeated this study in HSE06 with its own PAW files, from the same structures of r²SCAN's, which it relaxed. It shares the host's gap, the step from the supercell's k-point to the valence-band top, the permittivity and r²SCAN's changes in a larger supercell. It tried only the spins that r²SCAN had, and made no search for a lower state.", "levels_above_valence_band": {"(+3/0)": {"dft_eV": 1.52, "VASP_eV": 1.52, "difference_as_percent_of_the_gap": -0.2}, "(0/−1)": {"dft_eV": 2.93, "VASP_eV": 2.93, "difference_as_percent_of_the_gap": 0.0}}, "formation_energy_from_the_elements_in_mid_gap": {"dft_eV": -1.52, "VASP_eV": -1.51, "difference_as_percent": 0.5}}}, "DD-RSH-CAM": {"method": {"name": "DD-RSH-CAM supercell at one k-point, with the atoms relaxed from where r²SCAN left them after a search in PBEsol, and corrected for its size, with r²SCAN's changes of energy in a larger supercell of 252 atoms", "program": "Our DFT code, after the semilocal runs in VASP 6.6.1, with our own scripts for the search, the relaxations and the size correction", "known_error": "As it's run here, against 42 measured levels of 3d metals on a site (19 in Si or Ge), this method was 0.23 eV off on average, or 19% of the gap (89% at worst), where guessing mid-gap is 24% off. Any that it didn't find in the gap (7) count as at its edge. That missed our pass mark, since it often mistook the change from one guest to another. It gave no value for 3 more. As it's run here, 27 levels of 3d metals were 0.44 eV from measured ones on average, or 51% of their mean depth. We count that as a miss. Any that it didn't find in the gap (7) count as at its edge. It gave no value for 3 more, which may be the harder ones. The tests of the method as it's run here weren't blind: the calculation, and our rules for which values count, were refined after results on those cases had been seen, though nothing was fitted to them."}, "values": {"stable_charges": null, "transition_levels": null}, "second_code": {"method": "For a random sample, VASP repeated this study in DD-RSH-CAM with its own PAW files, from the same structures of r²SCAN's, which it relaxed. It shares the host's gap, the step from the supercell's k-point to the valence-band top, the permittivity and r²SCAN's changes in a larger supercell. It tried only the spins that r²SCAN had, and made no search for a lower state."}}}, "formation_energy_from_the_elements_in_mid_gap": {"about": "The guest comes from its element at 0 K, and any atom that it replaces returns to its own, so no compound limits their chemical potentials. The Fermi level is in the middle of HSE06's gap, and each method has its own lowest charge there. The elements have r²SCAN's structures and magnetic orders in each method, but for weak moments and moves worth under 0.05 eV, and any change that r²SCAN found in a larger supercell is added in each. Unless it's noted otherwise, the r²SCAN and rev-vdW-DF2 values are VASP's, shifted by our DFT code's difference from it on single points in r²SCAN. The HSE06 value comes from the same code and supercells as its levels, with no dispersion forces. The rev-vdW-DF2 value comes from single points in VASP on r²SCAN's structures and spins, at each charge within 0.5 eV of the lowest in r²SCAN. HSE06's and rev-vdW-DF2's formation energies haven't been checked against measurements. The charge in mid-gap is 0 in r²SCAN, 0 in HSE06, +3 in rev-vdW-DF2. HSE06's value rests on elemental Cr, and a hybrid is poorly suited to a magnetic metal.", "r²SCAN": {"program": "VASP, shifted towards our DFT code", "charge": 0, "energy_eV": -1.07}, "HSE06": {"program": "our DFT code", "charge": 0, "energy_eV": -1.52, "by_charge_with_fermi_level_at_valence_band_top_eV": {"+3": -6.09, "0": -1.52, "−1": 1.41}}, "rev-vdW-DF2": {"program": "VASP, shifted towards our DFT code", "charge": 3, "energy_eV": -1.11}, "agreement": {"on_the_sign": "they agree", "spread_eV": 0.45, "spread_as_percent_of_the_mean_size": 36}}, "explaining_quantities": {"about": "These are for the first supercell, and the charges that came out stable, except those whose energy is only an estimate. Each functional relaxes from the last one's structure, and stops once it's predicted to gain under 8 meV more (16 in r²SCAN, after its first step), so distances may be a few hundredths of an Å off its own minimum, or still the last one's. One k-point can split bonds that should be equal, by as much as 6% for a soft centre in a narrow gap, and so a splitting of that size doesn't show a real distortion. A guest's move off its site may be false too. Orbitals are Kohn–Sham ones at the supercell's one k-point, which misses the band edges, and count from that functional's own valence-band top with no correction for the cell's charge, so they aren't transition levels. The nearest atoms needn't all be bonded.", "host_band_edges_on_r²SCAN's_structure_with_the_mean_potentials_aligned": {"r²SCAN": {"valence_band_top_eV": 0.0, "conduction_band_bottom_eV": 2.92}, "HSE06": {"valence_band_top_eV": -0.57, "conduction_band_bottom_eV": 3.2}}, "host_static_permittivity_in_r²SCAN_principal_values": [65.8, 75.7, 85.4], "r²SCAN": {"moments_and_shares": "within VASP's atomic spheres", "nearest_atoms_of_the_replaced_atom_Å": {"O": [2.18, 2.27, 2.32, 2.46, 2.53, 2.61]}, "by_charge": {"+3": {"nearest_atoms_Å": {"O": [1.57, 1.66, 1.68, 1.69, 3.21], "Bi": [3.31]}, "guest_off_its_site_Å": 0.93, "largest_move_of_a_host_atom_Å": 2.5, "the_cell's_moment_μB": 0, "highest_filled_orbital": {"eV": -0.02, "percent_on_the_guest": 0}, "lowest_empty_orbital": {"eV": 2.0, "percent_on_the_guest": 66}}, "0": {"nearest_atoms_Å": {"O": [1.85, 1.99, 2.03, 2.04, 2.06, 3.11]}, "guest_off_its_site_Å": 0.52, "largest_move_of_a_host_atom_Å": 0.37, "the_cell's_moment_μB": 3, "moment_on_the_guest_μB": 2.63, "highest_filled_orbital": {"eV": 0.8, "percent_on_the_guest": 63}, "lowest_empty_orbital": {"eV": 3.23, "percent_on_the_guest": 2}}, "-1": {"nearest_atoms_Å": {"O": [1.97, 1.99, 1.99, 2.06, 2.71], "Bi": [3.17]}, "guest_off_its_site_Å": 0.95, "largest_move_of_a_host_atom_Å": 0.31, "the_cell's_moment_μB": 4, "moment_on_the_guest_μB": 3.28, "highest_filled_orbital": {"eV": 2.07, "percent_on_the_guest": 90}, "lowest_empty_orbital": {"eV": 3.23, "percent_on_the_guest": 0}}}}, "HSE06": {"moments_and_shares": "Hirshfeld's and Voronoi's, in our DFT code", "nearest_atoms_of_the_replaced_atom_Å": {"O": [2.13, 2.23, 2.31, 2.39, 2.55]}, "by_charge": {"+3": {"nearest_atoms_Å": {"O": [1.63, 1.67, 1.68, 3.2]}, "guest_off_its_site_Å": 0.94, "largest_move_of_a_host_atom_Å": 2.5, "the_cell's_moment_μB": 0, "highest_filled_orbital": {"eV": -0.08, "percent_on_the_guest": 0}, "lowest_empty_orbital": {"eV": 3.11, "percent_on_the_guest": 56}}, "0": {"nearest_atoms_Å": {"O": [1.85, 1.97, 2.02, 2.04, 2.08]}, "guest_off_its_site_Å": 0.48, "largest_move_of_a_host_atom_Å": 0.35, "the_cell's_moment_μB": 3, "moment_on_the_guest_μB": 2.8, "highest_filled_orbital": {"eV": 0.32, "percent_on_the_guest": 24}, "lowest_empty_orbital": {"eV": 4.1, "percent_on_the_guest": 0}}, "-1": {"nearest_atoms_Å": {"O": [1.99, 1.99, 2.01, 2.07, 2.77]}, "guest_off_its_site_Å": 0.94, "largest_move_of_a_host_atom_Å": 0.27, "the_cell's_moment_μB": 4, "moment_on_the_guest_μB": 3.68, "highest_filled_orbital": {"eV": 1.43, "percent_on_the_guest": 83}, "lowest_empty_orbital": {"eV": 4.1, "percent_on_the_guest": 0}}}}}, "structure": {"host": {"relaxed_in": "r²SCAN", "relaxed_by": "our DFT code", "cell": {"a": 25.143, "b": 5.553, "c": 5.558}, "sites": [["Sr", "4a", 0, 0.2478, 0], ["Bi", "8b", 0.1999, 0.2819, 0.0875], ["Ta", "8b", 0.0833, 0.2521, 0.4973], ["O", "4a", 0, 0.2068, 0.4833], ["O", "8b", 0.0675, 0.4914, 0.7453], ["O", "8b", 0.0836, 0.0127, 0.2263], ["O", "8b", 0.1567, 0.317, 0.4776], ["O", "8b", 0.2503, 0.0204, 0.2961]], "starting_structure": "a measured one from the Crystallography Open Database"}, "defect_in_r²SCAN": {"supercell_vectors_Å": [[0.0, 0.0, -11.117], [0.0, 11.105, -5.558], [12.571, -2.776, 0.0]], "the_16_nearest_atoms_from_the_guest_by_charge_Å": {"+3": [["O", -0.68, -1.41, 0.06], ["O", 1.01, 0.25, 1.3], ["O", 0.96, 0.17, -1.38], ["O", -1.11, 1.27, -0.11], ["O", -1.2, -0.64, 2.9], ["Bi", -0.05, 1.76, -2.8], ["Bi", 2.61, 2.06, 0.25], ["O", 1.33, -2.78, -1.28], ["O", 1.19, 2.96, -1.38], ["O", -1.18, -0.68, -3.21], ["Bi", -0.18, 1.46, 3.21], ["O", -3.37, 0.37, 1.23], ["Ta", -3.15, 1.74, -0.17], ["O", 1.19, 3.18, 1.42], ["O", -3.37, 0.3, -1.57], ["O", 3.47, -1.47, -0.31]], "0": [["O", 1.13, 1.05, 1.02], ["O", -1.22, -0.24, 1.55], ["O", 1.02, -1.58, 0.76], ["O", 1.01, 0.58, -1.68], ["O", -1.23, 1.51, -0.68], ["O", 1.1, -2.14, -1.97], ["Bi", -0.14, 2.16, 2.57], ["Bi", 2.29, -0.68, 2.45], ["Bi", 2.43, 2.45, -0.24], ["Bi", -0.19, 1.9, -2.92], ["Ta", -3.04, -0.58, 1.96], ["O", 3.48, -0.96, -0.89], ["O", -3.57, 0.83, 0.62], ["O", -3.18, -1.96, 0.51], ["Bi", 2.26, -3.03, -0.29], ["Ta", -3.07, 2.13, -0.75]], "-1": [["O", 0.35, -1.39, 1.36], ["O", 0.4, 1.27, -1.48], ["O", 0.45, 1.39, 1.35], ["O", 0.34, -1.47, -1.4], ["O", 2.65, -0.42, -0.4], ["Bi", 1.63, -2.71, 0.19], ["Bi", 1.59, -0.21, -2.74], ["O", -1.98, 2.57, -0.49], ["O", -1.99, 0.33, 2.67], ["Bi", 1.61, -0.24, 2.93], ["Bi", 1.61, 2.93, 0.16], ["Bi", -0.94, 2.54, -2.56], ["Bi", -0.89, 2.43, 2.81], ["O", -2.02, -3.24, -0.44], ["O", -2.01, 0.35, -3.26], ["Bi", -0.93, -2.97, -2.59]]}}}, "notes": {"on all the methods": ["Charges from +3 to −1 were calculated, in a supercell of 112 atoms whose images lie 11.1 Å apart. There, at one mean-value k-point, away from Γ, VASP relaxed 114 defect structures with PBEsol, and then, with r²SCAN, the best at each charge that the defect held. A relaxation stops, often at its first step in the second functional, once it is predicted to gain under 4 meV more in the first or 8 meV in the second (16 after its first step), and that gain is counted. One that runs out of steps may have up to 50 meV left. The size correction (after Kumagai and Oba) uses a static permittivity of 66 to 85 by axis. Of the structures in PBEsol, 52 began from random distortions, at charges of +3, +2, +1, 0 and −1, and one of these came to no usable end. Where PBEsol left other forms near the best there, the lowest few were relaxed in r²SCAN too. Last, six in PBEsol began from the best structure of a nearby charge. That stage, with its finds carried to nearby charges, lowered the first supercell's own state by 0.83 eV at +3, 0.37 eV at +2 and 0.24 eV at +1.", "Every value leaves out spin–orbit coupling, which in r²SCAN narrows the host's gap by 0.02 eV (1%).", "The host was relaxed with its symmetry kept. On a coarser k-mesh that both codes took, VASP's gap with the supercell's PAW files differs from our DFT code's in HSE06 by −0.061 eV (−1.6%), and in DD-RSH-CAM by −0.062 eV (−1.4%). The conduction-band bottom is set by our DFT code's gap, so depths below it from VASP's cells would change by as much against VASP's own.", "DD-RSH-CAM's share of exact exchange comes from the electronic permittivity in r²SCAN, and wasn't made self-consistent. Fitted to the screening in the random-phase approximation on r²SCAN's bands, its inverse range is 1.40 Å⁻¹.", "The search can still miss a lower structure. In 91 settled defects of a random sample, twelve further random starting structures at each charge that they held lowered the least energy at some Fermi level by over 0.1 eV in 11, in r²SCAN's first supercell. The median of those falls was 0.4 eV (17% of the gap), and the largest 1.9 eV. Counting unstable charges too, 27 of 424 states fell by over 0.1 eV. This record's values include no such further random structures.", "At a charge of +2 and +1, the stage with random starts replaced the search's earlier state, for a gain of under 0.5 eV. That earlier state didn't go on to any larger supercell or hybrid, where it could be the lower. ", "To scale any error here, 0.1 eV is 2.7% of this crystal's gap in HSE06. The tests and other runs of ours that the methods' notes cite mostly used earlier builds of the programs."], "on r²SCAN": ["Aligned by the mean electrostatic potential, HSE06's valence-band top lies 0.57 eV below r²SCAN's, and its conduction-band bottom 0.28 eV above r²SCAN's, whose gap is 2.92 eV with the supercell's settings. Unless it is said below, a deep level stays put while those edges move, so its depth changes by that edge's shift.", "With r²SCAN, VASP also relaxed the states that are stable or nearly so in a larger supercell, of 252 atoms whose images lie 15.1 Å apart, and corrected them likewise. That changed their energies by −0.06 eV at +3, 0.00 eV at +2, +0.01 eV at +1, 0.00 eV at 0 and 0.00 eV at −1. The results include those changes, while the structures and the relaxation that follows a capture are the first cell's. Any other charge takes the change of the nearest one that was repeated. Counting from the valence-band top, the first cell alone gave (+3/+1) at 1.85 eV; (+1/0) at 1.89 eV; (0/−1) at 3.13 eV.", "The level (+3/0) takes more than one electron at once (negative U), and there the charge +2 lies 0.12 eV higher and +1 lies 0.01 eV higher.", "At a charge of +3, it has 4 O at 1.57 to 1.69 Å, where Bi had 5 O at 2.16 to 2.55 Å (of which 1 O is now 3.21 Å away), and lies 0.9 Å off the site, and one O atom has moved 2.5 Å off its site. At a charge of 0, with three unpaired electrons and 95% of the atoms' spin on one Cr, it has 5 O at 1.85 to 2.06 Å, where Bi had 5 O at 2.16 to 2.55 Å, and lies 0.5 Å off the site. At a charge of −1, with four unpaired electrons and 94% of the atoms' spin on one Cr, it has 4 O at 1.97 to 2.06 Å, where Bi had 5 O at 2.16 to 2.55 Å (of which 2 O are now 3.28 to 3.34 Å away), and lies 1.0 Å off the site.", "At a charge of +1 the defect can capture an electron from the conduction-band bottom, which frees 1.89 eV. The atoms then rearrange, by 19.4 amu^½ Å in mass-weighted distance, and give 1.26 eV to phonons, so the emission peaks at 0.63 eV. Of that relaxation, 0.27 eV is the correction for the cell's size, mostly for the ions' polarisation beyond it. The motion and its forces are only those within the cell. An atom moves by 1.5 Å or more, even to the nearest copy of the final structure. Any error in HSE06's gap passes into these energies. This capture is at the level (+1/0), 1.88 eV above the valence-band top and 1.89 eV below the conduction-band bottom. That isn't among the levels above, since the state at a charge of +1 misses being stable by 0.01 eV where it comes nearest. In that state, with two unpaired electrons and 90% of the atoms' spin on one Cr, it has 5 O at 1.79 to 2.03 Å, where Bi had 5 O at 2.16 to 2.55 Å (of which 2 O are now 3.77 to 3.87 Å away), and lies 1.7 Å off the site. One pair of parabolas doesn't describe so long a move, so the phonons' energy, the Huang–Rhys factor and the barrier can't be trusted. This isn't the light of a transition within Cr's own d or f shells, which wasn't calculated. By these energies so much of what the capture frees goes to phonons that it would hardly give light, so its peak and width are only for information. In our tests of an earlier version of this method in GaN, emission peaks were 0.15 to 0.9 eV too low, or 4 to 26% of its gap.", "At a charge of +1 and −1 at least one starting structure didn't settle, or moved atoms too far out for this cell, and is left out. Where Cr has a partly filled d or f shell, its levels are less sure, since r²SCAN misplaces such a shell.", "O₂ is taken as no richer than at 1000 K and 1 bar, and all else is at 0 K. With the Fermi level less than 1.32 eV above the valence-band top its energy is below zero, so it would form until it had pushed the Fermi level back.", "In such a compound of Bi and Ta, HSE06's gap may be too wide as well as too narrow, and the levels' depths err with it. The edges' error also passes into the formation energies of charged states, and of those with a shallow or localised carrier.", "The chemical potentials rest on energies at 0 K in r²SCAN, by our DFT code, of the elements, the host and any competing phases, each relaxed within its symmetry and searched for lower magnetic states in small cells. Those phases were picked from lists of known and predicted crystals by earlier calculations and learned potentials' estimates, so one may have been missed. Unmeasured cells that seem to be only the host with a little of the guest weren't counted.", "The formation energy depends only on the difference between the two chemical potentials, and other pairs may give the same.", "Only the nearest neighbours are listed, so longer bonds may be left out."], "on HSE06": ["Our DFT code then relaxed the perfect cell and five of the defect's structures in HSE06, on the same lattice. The perfect cell's atoms moved by up to 0.07 Å, which gained 0.29 eV, and the defect's structures were given the same moves beforehand. The valence-band top and the gap of 3.76 eV are HSE06's by our DFT code for the crystal's own cell, whose atoms were relaxed likewise, but on a k-mesh and with its symmetry kept. That narrowed the gap by 0.01 eV.", "At each structure's end our DFT code searched for a lower electronic state, with the net spin free. The atoms were held in that search, so it can miss a state that is lower only once they have moved. For the states that count it found none more than 0.03 eV lower.", "With r²SCAN, VASP also relaxed the states that are stable or nearly so in a larger supercell, of 252 atoms whose images lie 15.1 Å apart, and corrected them likewise. That changed their energies by −0.06 eV at +3, 0.00 eV at +2, +0.01 eV at +1, 0.00 eV at 0 and 0.00 eV at −1. HSE06 wasn't run in that cell, and its energies at those charges are given the same changes. Any other charge takes the change of the nearest one that was repeated.", "As the Fermi level rises through the gap, the defect's charge goes from +3 to 0, then −1. (+3/0) lies 1.52 eV above the valence-band top and 2.23 eV below the conduction-band bottom. It takes more than one electron at once, but there the charge +2 lies 0.06 eV higher and +1 lies 0.09 eV higher, so near that a negative U isn't shown. (0/−1) lies 2.93 eV above the valence-band top and 0.83 eV below the conduction-band bottom.", "Counting from the valence-band top, the study from r²SCAN's energies, in HSE06's gap of 3.77 eV on r²SCAN's structure, has (+3/0) at 1.88 eV; (0/−1) at 3.13 eV.", "At a charge of 0, with three unpaired electrons and 93% of the atoms' spin on one Cr, it has 5 O at 1.85 to 2.08 Å, where Bi had 5 O at 2.12 to 2.57 Å, and lies 0.5 Å off the site. At a charge of −1, with four unpaired electrons and 92% of the atoms' spin on one Cr, it has 4 O at 1.99 to 2.07 Å, where Bi had 5 O at 2.12 to 2.57 Å (of which 2 O are now 3.28 Å away), and lies 0.9 Å off the site.", "The defect's own relaxation in HSE06 gained 0.28 eV at +3, 0.17 eV at +2, 0.15 eV at +1, 0.05 eV at 0 and 0.11 eV at −1.", "The following capture's numbers are only for information, and aren't settled, since one of its two states isn't counted as stable. At a charge of +3 the defect can capture an electron from the conduction-band bottom, which frees 2.17 eV. The atoms then move, by 12.3 amu^½ Å in mass-weighted distance, and give 1.34 eV to phonons, so the emission peaks at 0.84 eV. Of that relaxation, 0.28 eV is the correction for the cell's size, mostly for the ions' polarisation beyond it. The motion and its forces are only those within the cell. By the forces that set off that motion, the phonons' mean energy is 78 meV, and so the Huang–Rhys factor is 17. That makes the band 0.76 eV wide at half its height in the cold, and 0.80 eV at 300 K. The two states' parabolas cross 0.13 eV up, which is the classical barrier to capture without light. Any error in HSE06's gap passes into these energies. This capture is at the level (+3/+2), 1.58 eV above the valence-band top and 2.17 eV below the conduction-band bottom. That isn't among the levels above, since the state at a charge of +2 misses being stable by 0.06 eV where it comes nearest. In that state, with one unpaired electron and 77% of the atoms' spin on one Cr, it has 5 O at 1.53 to 2.01 Å, where Bi had 5 O at 2.12 to 2.57 Å, and lies 0.7 Å off the site, and one O atom has moved 2.1 Å towards the defect's site.", "At a charge of +1 and −1 at least one starting structure didn't settle, or moved atoms too far out for this cell, and is left out. Where Cr has a partly filled d or f shell, its levels are less sure, since its starting structures and spins come from semilocal functionals, and a hybrid too can misplace such a shell.", "In such a compound of Bi and Ta, HSE06's gap may be too wide as well as too narrow, and the levels' depths err with it.", "Only the nearest neighbours are listed, so longer bonds may be left out."], "on DD-RSH-CAM": ["Our DFT code then relaxed the perfect cell and five of the defect's structures in DD-RSH-CAM, on the same lattice. The perfect cell's atoms moved by up to 0.13 Å, which gained 1.06 eV, and the defect's structures were given the same moves beforehand. The valence-band top and the gap of 4.43 eV are DD-RSH-CAM's by our DFT code for the crystal's own cell, whose atoms were relaxed likewise, but on a k-mesh and with its symmetry kept. That narrowed the gap by 0.03 eV. DD-RSH-CAM's share of exact exchange falls from 100% at short range to 19% at long range, which is the inverse of the crystal's electronic permittivity, and is half way between at 0.3 Å. Where a band edge is made of d levels whose shell isn't full, DD-RSH-CAM's gap can be far too wide: by 1 to 3 eV in the monoxides from MnO to NiO (Liu et al., 2020, J. Phys.: Condens. Matter 32, 015502). In our tests it is 0.7 eV too wide in TiO₂, whose shell is empty, and in LiCoO₂, whose cobalt has no moment, it is 6.5 eV where HSE06 gives 4.2.", "At each structure's end our DFT code searched for a lower electronic state, with the net spin free. The atoms were held in that search, so it can miss a state that is lower only once they have moved. For the states that count it found none more than 0.03 eV lower.", "With r²SCAN, VASP also relaxed the states that are stable or nearly so in a larger supercell, of 252 atoms whose images lie 15.1 Å apart, and corrected them likewise. That changed their energies by −0.06 eV at +3, 0.00 eV at +2, +0.01 eV at +1, 0.00 eV at 0 and 0.00 eV at −1. DD-RSH-CAM wasn't run in that cell, and its energies at those charges are given the same changes. Any other charge takes the change of the nearest one that was repeated.", "Its levels in DD-RSH-CAM aren't settled, since not every run finished soundly.", "Counting from the valence-band top, the study from r²SCAN's energies, in HSE06's gap of 3.8 eV, has (+3/0) at 1.88 eV; (0/−1) at 3.13 eV. That puts (+3/0) 1.88 eV and (0/−1) 0.64 eV below HSE06's conduction-band bottom.", "These further numbers aren't settled. By DD-RSH-CAM's own states, at +3, +1, 0 and −1, (+3/0) lies 1.21 eV above the valence-band top, and (0/−1) lies 1.16 eV below the conduction-band bottom."]}, "run_times": ["HSE06 single point, with a search for lower states, in our DFT code, 2 runs (112 atoms): 852 to 2,076 s each on 8 vCPUs (AMD EPYC).", "HSE06 relaxation, with a search for lower states, in our DFT code, 6 runs (112 atoms): 1,200 to 6,665 s each on 8 vCPUs (AMD EPYC, Intel Xeon).", "HSE06 band edges of the host in our DFT code (28 atoms): 61 s on 16 vCPUs (AMD EPYC).", "HSE06 relaxation of the host's own cell in our DFT code (28 atoms): 318 s on 8 vCPUs (AMD EPYC).", "HSE06 band edges of the host in our DFT code (28 atoms): 111 s on 8 vCPUs (AMD EPYC).", "DD-RSH-CAM single point, with a search for lower states, in our DFT code (112 atoms): 1,713 s on 8 vCPUs (AMD EPYC).", "DD-RSH-CAM relaxation, with a search for lower states, in our DFT code, 5 runs (112 atoms): 2,359 to 12,911 s each on 8 vCPUs (AMD EPYC).", "DD-RSH-CAM band edges of the host in our DFT code (28 atoms): 129 s on 16 vCPUs (AMD EPYC).", "DD-RSH-CAM relaxation of the host's own cell in our DFT code (28 atoms): 524 s on 8 vCPUs (AMD EPYC).", "DD-RSH-CAM band edges of the host in our DFT code (28 atoms): 783 s on 8 vCPUs (Intel Xeon).", "DD-RSH-CAM relaxation, with a search for lower states, in our DFT code, which ended unfinished: 21,603 s on 8 vCPUs (AMD EPYC).", "HSE06 single point of a reference in our DFT code, 2 runs (2 atoms): 29 to 30 s each on 8 vCPUs (AMD EPYC).", "r²SCAN single point, with a search for lower states, in our DFT code, 4 runs (112 atoms): 195 to 307 s each on 8 vCPUs (AMD EPYC, Intel Xeon).", "r²SCAN single point of a reference in our DFT code, 2 runs (2 atoms): 5 to 8 s each on 8 vCPUs (AMD EPYC)."]}